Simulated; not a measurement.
{"formula": "K2Zr(OH)6", "space_group": "R-3", "property": "relaxed structure and formation energy", "method": {"name": "r²SCAN", "program": "dft", "known_error": "On oxides and halides in our tests, it missed measured formation enthalpies by 0.07 eV per atom and volumes by 1% on average. Its competing phases and elements may have used any of our builds. Put on one zero, their energies agreed within 0.13 meV per atom in nine of ten, but about one magnetic run in fifty ended in another state."}, "notes": ["A learned potential took the relaxation's first steps, and DFT finished it. No distortion of lower symmetry was looked for, except any that an order of spins or orbitals brings, so the crystal may be unstable against one.", "The hull is built from a list of measured and predicted phases of these elements, in the same method. Most of those were relaxed by a learned potential and then loosely by DFT, which in a few left the potential's cell as it was.", "In our tests the cohesive energies of 22 transition metals missed by 0.4 eV per atom on average, and a compound carries its elements' errors in proportion.", "The formation energy leaves out zero-point energy, which matters with so much hydrogen.", "The formation energy is relative to bcc K, ω-Zr (lower in r²SCAN than its usual form), O₂ molecules and H₂ molecules.", "Our list of phases has no other structure of this formula, so none was compared.", "The gap in r²SCAN is typically 20 to 30% too narrow, by our tests."], "values": {"formation_energy_eV_per_atom": -1.785, "energy_above_hull_meV_per_atom": 5, "cohesive_energy_eV_per_atom": 4.35, "band_gap_eV": 5.83, "gap_is_direct": false, "least_direct_gap_eV": 5.9, "density_g_per_cm3": 2.82, "volume_Å3_per_atom": 10.66, "magnetic_order": "none", "dimensions_of_bonding": 3, "is_polar": false, "nearest_neighbours_Å": {"O–H": 0.98, "Zr–O": 2.11, "K–O": 2.78}, "neighbours": {"K": "9 O (3 at 2.78, 3 at 2.99 and 3 at 3.07 Å)", "Zr": "6 O at 2.11 Å [ZrO₆ octahedron]", "O": "1 H at 0.98 Å, 1 Zr at 2.11 Å and 3 K (1 at 2.78, 1 at 2.99 and 1 at 3.07 Å)", "H": "1 O at 0.98 Å, facing 1 O at 1.82 Å (O–H···O 176°)"}, "shortest_distances_of_other_pairs_Å": {"K–Zr": 3.64, "K–K": 3.99}, "lowest_mixture_of_other_formulas": [{"formula": "KOH·H2O", "space_group": "P2_1/c", "share_of_atoms": 0.8, "formation_energy_eV_per_atom": -1.302, "structure_is_from": "the Materials Project"}, {"formula": "ZrO2", "space_group": "P2_1/c", "share_of_atoms": 0.2, "formation_energy_eV_per_atom": -3.742, "structure_is_from": "the Materials Project"}], "energy_above_that_mixture_meV_per_atom": 5}, "structure": {"cell": {"a": 6.626, "c": 12.612}, "sites": [["K", "6c", 0, 0, 0.289], ["Zr", "3a", 0, 0, 0], ["O", "18f", 0.0365, 0.4705, 0.762], ["H", "18f", 0.0094, 0.4419, 0.1907]], "relaxed_in": "r²SCAN", "before_relaxation": {"source": "a calculated one from the Open Quantum Materials Database", "space_group": "R-3", "cell": {"a": 6.506, "c": 12.398}, "sites": [["K", "6c", 0, 0, 0.2901], ["Zr", "3a", 0, 0, 0], ["O", "18f", 0.0312, 0.4586, 0.7645], ["H", "18f", 0.0125, 0.4454, 0.1871]]}}, "notes_on_the_results": {"notes": ["No moments survive from a start with parallel spins.", "The band gap is indirect, from the zone-boundary point k = (0.5, 0, 0.5) to Γ. The least direct gap lies at a point near k = (0.2, −0.03, 0.08). Here k is in the reciprocal axes of the conventional cell."]}, "run_times": {"relaxation_and_ground_state": ["The learned potential PET-MAD, first guess at the structure, which DFT may not use (15 atoms): 8 s on 4 vCPUs (AMD EPYC).", "r²SCAN single point, 2 runs (15 atoms): 12 s (4×4×4 k-mesh, spin-polarised) and 17 s (7×7×7 k-mesh) on 4 vCPUs (Intel Xeon).", "r²SCAN relaxation (15 atoms, 4×4×4 k-mesh, 8 steps): 18 s on 4 vCPUs (Intel Xeon).", "r²SCAN single point with band energies, 2 runs (15 atoms, 4×4×4 k-mesh): 7 s (bands at 42 k-points) and 11 s (bands at 71 k-points) on 4 vCPUs (Intel Xeon).", "Together these used 4.9 vCPU-minutes."]}}